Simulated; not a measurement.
{"formula": "SrF2", "space_group": "Fm-3m", "property": "relaxed structure and ground state", "method": {"name": "revPBE+D3", "program": "dft", "in_general": "The crystal is relaxed with density functional theory in a plane-wave PAW code, using revPBE+D3, with spin. That is revPBE, a GGA functional, with the D3(BJ) correction for dispersion forces. DFT starts from a learned potential's guess (PET-MAD or PET-OMat) where that lies near the starting structure, and from the starting structure too where the guess goes far. A few collinear magnetic orders are tried wherever a moment survives, and the relaxation keeps the starting symmetry unless such an order lowers it. All this is at 0 K, for perfectly ordered crystals, without zero-point energy, spin–orbit coupling or a Hubbard U."}, "values": {"volume_Å3_per_atom": 16.76, "density_g_per_cm3": 4.15, "formation_energy_eV_per_atom": -3.94, "band_gap_eV": 7.07, "least_direct_gap_eV": 7.17, "magnetic_order": "none"}, "structure": {"cell": {"a": 5.859}, "sites": [["Sr", "4a", 0, 0, 0], ["F", "8c", 0.25, 0.25, 0.25]], "relaxed_in": "revPBE+D3", "starting_structure": "a measured one from the Crystallography Open Database", "before_relaxation": {"space_group": "Fm-3m", "cell": {"a": 5.8}, "sites": [["Sr", "4a", 0, 0, 0], ["F", "8c", 0.25, 0.25, 0.25]]}}, "measured": ["Measured at an unlisted temperature: a = 5.800 Å (Wyckoff, Crystal Structures, volume 1, 1963; COD 9009043). The relaxed volume is 3.1% larger."], "notes_on_the_results": {"notes": ["Relaxed SrF₂: space group Fm-3m, 3 atoms in the primitive cell, 16.76 Å³ per atom, 4.15 g/cm³", "Neighbours: Sr has 8 F at 2.54 Å [SrF₈ cube]. F has 4 Sr at 2.54 Å.", "Formation energy: −3.940 eV per atom, from fcc Sr (space group Fm-3m) and F₂ molecules.", "Magnetism: no moments survive from a start with parallel spins.", "Band gap (revPBE+D3): 7.07 eV, indirect, from X to Γ. The least direct gap is 7.17 eV, at Γ."]}, "run_times": {"this_calculation": ["revPBE+D3 single point, 2 runs (3 atoms): 1 s (9×9×9 k-mesh) and 2 s (6×6×6 k-mesh, spin-polarised) on 4 vCPUs (Intel Xeon).", "revPBE+D3 relaxation (3 atoms, 6×6×6 k-mesh, 6 steps): 3 s on 4 vCPUs (Intel Xeon).", "revPBE+D3 single point with band energies, 2 runs (3 atoms, 6×6×6 k-mesh): 1 s (bands at 46 k-points) and 1 s (bands at 6 k-points) on 4 vCPUs (Intel Xeon).", "s-dftd3, D3 dispersion energies at several volumes (3 atoms): 1 s on 4 vCPUs (AMD EPYC).", "Together these used 36 vCPU-seconds."]}}